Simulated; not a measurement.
{"formula": "BaSeS2", "space_group": "P-42_1m", "property": "core-level binding energy in X-ray photoemission", "of": {"line": "Se 3d5/2"}, "method": {"name": "HSE06 without the valence electrons' spin–orbit coupling, with a core electron taken out of one atom in a supercell of 32 atoms, and the valence electrons relaxed (ΔSCF)", "program": "dft", "known_error": "In our tests without moments, this calculation in HSE06 put 15 measured lines of elements past Ti too low by 0.4 to 2.8 eV, so only differences between one element's crystals should be set against measurements."}, "notes": ["The hole leaves the supercell charged. The DFT code adds 0.35 eV for its periodic images, with the electrons' permittivity of 6.1 to 6.4 that it gives in r²SCAN.", "Counted from the valence band's top, an energy tells as much of that top as of the atom's charge, and a spectrum that is counted from the Fermi level would lie higher.", "The energies are the calculation's own, with no measured line to set their scale. In the supercell, the DFT code's search for a lower state of the electrons was off. Satellites, vibrations and surfaces are left out.", "The remaining notes are on the crystal's structure and ground state.", "The gap in r²SCAN+rVV10 is typically 20 to 30% too narrow, by our tests."], "values": {"binding_energy_from_the_valence_band_top_eV": 54.07, "counted_from": "the valence band's top"}, "structure": {"cell": {"a": 7.051, "c": 4.088}, "sites": [["Ba", "2a", 0, 0, 0], ["Se", "2c", 0, 0.5, 0.1783], ["S", "4e", 0.1855, 0.6855, 0.4838]], "relaxed_in": "r²SCAN+rVV10", "starting_structure": "a calculated one from the Open Quantum Materials Database"}, "ground_state": {"method": "r²SCAN+rVV10", "program": "dft", "energy_above_hull_meV_per_atom": 0, "magnetic_order": "none"}, "notes_on_the_results": {"notes": ["The same calculation in plain r²SCAN gives 55.39 eV. Part of that difference is the core's own, and alike in all of the element's crystals."]}, "run_times": {"this_property": ["HSE06 single point (8 atoms, 64 k-points): 20 s on 16 vCPUs (Intel Xeon).", "r²SCAN DFPT permittivity and Born charges with their ground state (8 atoms, 80 k-points, further k-points of its own for the field's response): 43 s on 4 vCPUs (AMD EPYC).", "pydefect, image-charge correction: 2 s on 4 vCPUs (AMD EPYC).", "HSE06 ΔSCF core-level binding energy from a ground state and a spin-polarised core-hole run (32 atoms, 16 k-points): 9.6 min on 32 vCPUs (Intel Xeon).", "r²SCAN+rVV10 single point (8 atoms, 64 k-points): 9 s on 4 vCPUs (AMD EPYC).", "r²SCAN single point (8 atoms, 64 k-points): 7 s on 4 vCPUs (AMD EPYC).", "r²SCAN ΔSCF core-level binding energy from a ground state and a spin-polarised core-hole run (32 atoms, 16 k-points): 44 s on 16 vCPUs (AMD EPYC).", "Together these used 5.4 vCPU-hours."]}}